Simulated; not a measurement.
{"property": "adsorption energy", "adsorbate": "SiCl2", "adsorbate_name": "silicon dichloride", "adsorbate_formula": "Cl2Si", "surface": "bare Rh(111)", "series": ["Adsorption of SiCl2 on the close-packed faces of bare metals, changing the metal"], "definition": "The energy of the slab with one adsorbate, less those of the relaxed clean slab and the free adsorbate, so that a negative one means binding. It has no zero-point, thermal or spin–orbit term.", "method": "Plane-wave PAW DFT, with a dipole correction and Gaussian smearing of 0.2 eV, extrapolated to none. r²SCAN+rVV10 relaxed the slabs at a cutoff of 570 eV with a shifted 2×2 mesh, and their energies are single points with a Γ-centred 3×3 mesh. rev-vdW-DF2 and vdW-DF2 each relaxed the lowest structure and its references again, with no search of its own (so a looser form may be lower in it) and with the slab scaled to its own lattice, at 510 eV (570 for vdW-DF2). The free adsorbate is in a box, at Γ with 0.01 eV of smearing. The DFT code's cutoffs are the middle of a smooth edge, and its single points have its search for lower electronic states. The slab's runs have no spin, though r²SCAN+rVV10 would lower the clean one's free energy at this smearing by 0.10 eV by making it magnetic, which is probably an artefact.", "slab": "The slab was cut from the bulk crystal, with 4 atomic layers. The lowest 2 are held at the bulk's places. Its cell has 64 Rh, and one adsorbate on one side, which is 1.01 per nm².", "search": "The learned potential PET-MAD with D3 and another learned potential proposed poses from 208 starts and 24 further moves. DFT took a few steps in 12 trials, and went on to relax 3. The search was for the whole molecule, and didn't look for its reactions, whose products may lie much lower. Starts were put in contact, so a barrier may lie between the gas and a structure here.", "known_errors": "Against 21 measured energies of atoms, CH₃, CO and NO on late transition metals, most at a higher coverage than ours, r²SCAN+rVV10 failed our check. It missed them by 0.55 eV on average (23% of their mean), always binding too strongly, and changes between like cases by 0.14 eV (38%). The other methods' errors in the energies were 20% in rev-vdW-DF2, 8% in vdW-DF2 and 8% in RPBE. For CO and NO alone r²SCAN+rVV10's error was 51%, and it put CO on another site on 4 of 5 metals where it is measured on top. None of those adsorbates had Cl or Si. Against the RPA on its own structures, on Cu, Ru, Mo and TiN, r²SCAN+rVV10 bound molecules more strongly by 0.42 eV on average (44%, in 38 cases), and atoms and radicals by 0.45 eV (12%, in 17). rev-vdW-DF2 did so by 21% and 13%. In 70 random cases, two searches that were at least as thorough as this one differed by over 0.05 eV in five (by up to 1.2 eV, or about 50%), and in a sixth only one of them found a minimum with the molecule whole. So a lower structure is missed in a few per cent or more. In 25 cases, 1.3 to 2 times the area moved the energy by 0.02 eV on average (1%), and 0.19 at most. On ten metallic faces two more held layers moved CO's and O's energies by 0.06 eV on average (2%), and by 0.13 at most.", "adsorption_energy_eV": {"r²SCAN+rVV10": -3.97, "rev-vdW-DF2": -3.42, "vdW-DF2": -2.45}, "agreement": "The 3 functionals agree on the sign. They span 1.52 eV, or 38% of r²SCAN+rVV10's value.", "lower_product_from_another_start": {"about": "So in r²SCAN+rVV10 the whole adsorbate is at best metastable. The barrier to this wasn't calculated and may be high, and other products may lie lower.", "binding": "It is split into ClSi (bonded to the surface's Rh) and Cl (bonded to the surface's Rh). Within the adsorbate 1 Si–Cl bond opened.", "energy_from_the_same_zero_eV": {"r²SCAN+rVV10": -4.59, "rev-vdW-DF2": -3.98, "vdW-DF2": -2.85}}, "in_r²SCAN+rVV10": {"geometry": {"about": "A bond here is a distance within 0.4 Å of the sum of two covalent radii, or 0.3 Å with H.", "binding": "Its Si is bonded to 3 Rh of the surface; 1 of its Cl is bonded to 1 Rh of the surface.", "bonds_to_the_surface": {"adsorbate Si (which had bonds to 2 Cl) to surface Rh": {"ang": [2.26, 2.27, 2.78], "bond_index_ICOBI": [0.64, 0.65, 0.13]}, "adsorbate Cl (which had bonds to 1 Si) to surface Rh": {"ang": [2.5], "bond_index_ICOBI": [0.23]}}, "height_of_its_lowest_Si_over_the_outermost_Rh_ang": 1.82, "its_most_changed_bonds_free_and_adsorbed_ang": {"Si–Cl": [[2.08, 2.176], [2.079, 2.051]]}, "angles_free_and_adsorbed_deg": {"at its bonded Si": [[101.5], [101.7]]}, "largest_move_in_the_slab_but_for_H_ang": {"Rh": 0.1}, "shortest_distance_to_its_periodic_images_ang": 8.21}, "parts_of_the_energy_eV": {"straining_the_slab": 0.13, "straining_the_adsorbate": 0.06, "joining_the_two_in_those_shapes": -4.16}, "rVV10's_term_within_the_whole_eV": -0.42, "bader_charges_e": {"net_on_the_adsorbate's_atoms": 0.61, "at_its_closest_bonds_before_and_after": {"adsorbate Cl (which had bonds to 1 Si)": [-0.76, -0.66], "adsorbate Si (which had bonds to 2 Cl)": [1.51, 2.03], "surface Rh": [-0.06, -0.42]}}, "dipole_of_the_free_adsorbate_debye": 0.78, "work_function_clean_and_covered_eV": [5.23, 5.31], "d_band_centre_of_the_clean_site_from_the_fermi_level_eV": {"Rh": -1.91}, "vibrations": {"about": "Harmonic and unscaled. The slab is fixed but for atoms bonded to the adsorbate (unless 6.5 or more times as heavy as their partner), so some modes are partly the slab's. The zero-point change is with all of it fixed. The adsorbed list has only modes with over 12% of their kinetic energy on the adsorbate. Modes against the surface are rough, and those under 100 cm⁻¹ aren't listed.", "free_per_cm": [509, 504, 197], "adsorbed_per_cm": [581, 397, 293, 283, 192, 166, 155, 116], "change_of_zero_point_energy_on_adsorption_eV": 0.04}, "structure": {"about": "In Å, from the slab's nearest atom, with z along the outward normal.", "cell_ang": [[10.714, 0.0, 0.0], [-5.357, 9.279, 0.0], [0.0, 0.0, 27.0]], "adsorbate": ["Si 1.40 0.19 1.77", "Cl 1.39 -0.90 3.50", "Cl 1.39 2.23 2.53"], "nearest_atoms_of_the_slab": ["Rh 0.00 0.00 0.00", "Rh 2.81 -0.01 0.00", "Rh 1.40 2.37 0.03", "Rh 1.40 -2.31 -0.05", "Rh -1.30 2.34 -0.07", "Rh 4.11 2.34 -0.07", "Rh 0.06 4.67 -0.07", "Rh 2.75 4.67 -0.07", "Rh 1.41 0.78 -2.20", "Rh -1.28 -2.31 -0.06"]}}, "as_the_other_functionals_relaxed_it": {"rev-vdW-DF2": {"lattice_longer_by_percent": 0.6, "bond_from_its_Si_to_Rh_ang": 2.28}, "vdW-DF2": {"lattice_longer_by_percent": 4.3, "binding": "Its Si is bonded to 2 Rh of the surface; 1 of its Cl is bonded to 1 Rh of the surface.", "bond_from_its_Si_to_Rh_ang": 2.33}}, "orbital_levels_from_the_vacuum_eV": {"about": "An empty level within 1.2 eV of the vacuum is left out.", "r²SCAN+rVV10": {"free_adsorbate": {"highest_filled": -6.88, "lowest_empty": -3.58}}}, "runs_below": "They are those on the slab with its adsorbate, and any that ran out of memory. The references' had like inputs, and are left out with their warnings. The first steps were stopped after six on purpose, which the DFT code can call a failure.", "run_times": ["relaxations with a learned potential, and not DFT (67 atoms): 12 s on one shared H100.", "search for poses with the learned potential PET-MAD-S 1.6.0 and D3 (67 atoms): 437 s on 16 vCPUs (Intel Xeon).", "r²SCAN+rVV10 first steps from several poses in the DFT code, 4 runs (67 atoms): 315 to 1,599 s each on 8 vCPUs (AMD EPYC, Intel Xeon).", "r²SCAN+rVV10 relaxation, 3 runs (67 atoms): 130 to 245 s each on 8 vCPUs (AMD EPYC).", "r²SCAN+rVV10 forces at displaced structures, for vibrations, in the DFT code (67 atoms): 2,061 s on 8 vCPUs (AMD EPYC).", "r²SCAN+rVV10 single point, 2 runs (67 atoms): 535 to 1,570 s each on 8 vCPUs (Intel Xeon).", "rev-vdW-DF2 relaxation, 2 runs (67 atoms): 144 to 326 s each on 8 vCPUs (AMD EPYC, Intel Xeon).", "rev-vdW-DF2 single point, 2 runs (67 atoms): 141 to 195 s each on 8 vCPUs (Intel Xeon).", "vdW-DF2 relaxation, 2 runs (67 atoms): 239 to 381 s each on 8 vCPUs (Intel Xeon).", "vdW-DF2 single point, 2 runs (67 atoms): 229 to 279 s each on 8 vCPUs (Intel Xeon)."]}